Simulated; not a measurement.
{"formula": "Tl3AsSe3", "space_group": "R3m", "property": "an insulator's quasiparticle gap, as photoemission measures it", "method": {"name": "G₀W₀, starting from the crystal as relaxed in r²SCAN+rVV10", "program": "dft", "settings": {"start": "PBE"}, "as_run": ["G₀W₀ from PBE, by the DFT code, on the structure that r²SCAN+rVV10 relaxed in the DFT code, with the screening's full dependence on frequency and without spin–orbit coupling or phonons."], "by_quantity": ["band gap, least direct gap: G₀W₀ from PBE"], "in_general": "One step of many-body perturbation theory corrects a starting functional's band edges for screened exchange and correlation. Excitons, phonons and spin–orbit coupling, which usually lower absorption edges, are left out. Started from r²SCAN it averaged 0.1 eV above 24 simple solids' measured gaps, and started from HSE06 0.3, scattering by 0.2. From r²SCAN, shallow filled d levels left gaps too narrow, by 1.4 eV in CuCl and 0.5 in ZnO, probably partly because our basis is incomplete. The DFT code calculates the quasiparticle levels. Our own scripts extrapolate them in plane waves and k-points, interpolate the corrections onto the crystal's denser bands, and for heavy atoms may estimate spin–orbit coupling from its effect in r²SCAN.", "caveats": ["One step of GW depends on its start. From PBE it usually leaves gaps too narrow, most with shallow filled d levels, or where it more than doubles PBE's gap."]}, "notes": ["G₀W₀ from PBE, by the DFT code, on the structure that r²SCAN+rVV10 relaxed in the DFT code, with the screening's full dependence on frequency and without spin–orbit coupling or phonons."], "structure": {"cell": {"a": 9.901, "c": 7.114}, "sites": [["Tl", "9b", 0.1288, 0.8712, 0], ["As", "3a", 0, 0, 0.5906], ["Se", "9b", 0.1257, 0.8743, 0.4428]], "relaxed_in": "r²SCAN+rVV10", "starting_structure": "a calculated one from the Materials Project"}, "values": {"band_gap_by_G₀W₀_from_PBE_in_eV": 1.21, "least_direct_gap_by_G₀W₀_from_PBE_in_eV": 1.21, "excess_of_the_least_direct_gap_over_the_band_gap_by_G₀W₀_from_PBE_in_eV": 0}, "notes_on_the_results": {"notes": ["Band gap by G₀W₀: 1.21 eV, direct, at the zone-boundary point k = (0, 1, 0.5). Here k is in the reciprocal axes of the conventional cell.", "In PBE, G₀W₀'s two edge states lie 0.54 eV apart. With bare exact exchange in place of PBE's exchange and correlation they would lie 5.1 eV apart, so screening takes back 3.9 eV. The quasiparticles' weights Z are 0.74 at the top and 0.77 at the bottom.", "Convergence: 64 k-points, with the screening and the empty bands cut off at 100 eV, give an unconverged 0.94 eV. Extrapolating the mesh, from 32 and 64 points, changes that by +0.05 eV. Extrapolating the basis, by runs with harder PAW files and cutoffs of up to 260 eV on a coarser mesh, and by a remainder that is fitted to higher cutoffs in small cells, changes it by +0.22 eV. The numerical error is about ±0.07 eV, mostly from the basis.", "Spin–orbit coupling narrows r²SCAN's gap by 0.10 eV."], "on_the_method": {"caveats": ["The numerical error is about ±0.07 eV, mostly from the basis."], "uncertainty_of_the_calculation": {"band gap": "0.07 eV"}}}, "run_times": {"this_calculation": ["G₀W₀@PBE quasiparticle energies with their ground state, 4 runs (7 atoms): from 65 s (4 k-points, 508 bands, 100 eV screening cutoff) to 10 min (32 k-points, 508 bands, 100 eV screening cutoff) on 4 vCPUs (Intel Xeon), summing to 22 min.", "G₀W₀@PBE quasiparticle energies with their ground state, 2 runs (7 atoms): 3.8 min (4 k-points, 1,980 bands, 260 eV screening cutoff) and 4.8 min (4×4×4 k-mesh, 508 bands, 100 eV screening cutoff) on 16 vCPUs (AMD EPYC).", "r²SCAN+rVV10 single point with band energies (7 atoms, 5×5×5 k-mesh, bands at 13 k-points): 13 s on 4 vCPUs (Intel Xeon).", "r²SCAN single point, 2 runs (7 atoms): 5 s (54 k-points) and 12 s (6×6×6 k-mesh) on 4 vCPUs (Intel Xeon).", "r²SCAN single point with band energies, 3 runs (7 atoms, 5×5×5 k-mesh): from 7 s (bands at 2 k-points) to 24 s (bands at 103 k-points) on 4 vCPUs (Intel Xeon), summing to 41 s.", "r²SCAN+SOC single point with band energies (7 atoms, 100 k-points, with a search for the band edges over many further k-points): 59 s on 16 vCPUs (AMD EPYC).", "Together these used 4.1 vCPU-hours."]}}